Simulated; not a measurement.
{"formula": "Cu2O", "space_group": "I4_1/amd", "property": "surface energy and band edges", "of": {"face": "(1 0 1)", "termination": "Cu, with Cu at 0.87 Å and O at 0.97 Å beneath it as cut"}, "method": {"name": "r²SCAN on a slab, with HSE06 for the band edges that are marked so", "program": "dft", "known_error": "In our tests on ten faces, ionisation energies were on average 0.4 eV off in HSE06 and 0.8 in r²SCAN, and up to 1.1 and 1.7 too low (MgO), and seven faces' affinities 0.3 and 0.4 eV off on average, and up to 0.9 and 1.2; the surface energy is untested."}, "notes": ["The band edges are the crystal's own, and leave out the face's states in the gap.", "The slab is bare and stoichiometric. A learned potential (PET-OMat) chose its cut and starting positions, from which r²SCAN relaxed it, with its middle held. A reconstruction may have been missed.", "The remaining notes are on the crystal's structure and ground state.", "r²SCAN binds monovalent Cu in oxides too weakly against divalent Cu and the metal, by about 0.1 eV for each Cu atom in our test against measurement. So it makes Cu₂O unstable against CuO and Cu, though the real one is stable.", "r²SCAN puts Cu's and Ag's filled d levels too high, so such a compound's gap is typically 0.8 to 1.5 eV too narrow, and can close."], "caution": "Some of these results are doubtful; see the notes after them.", "structure": {"origin_choice": 2, "cell": {"a": 3.702, "c": 10.151}, "sites": [["Cu", "8e", 0, 0.25, 0.1538], ["O", "4a", 0, 0.75, 0.125]], "relaxed_in": "r²SCAN", "starting_structure": "a calculated one from the Open Quantum Materials Database", "slab": {"atoms": 42, "thickness_A": 24.3, "surface_cell": {"a": 3.7, "b": 5.71, "gamma": 108.9}}}, "values": {"surface_energy_J_per_m2": 0.65, "ionisation_energy_eV": 4.94, "electron_affinity_eV": 4.57, "ionisation_energy_hse06_eV": 5.69, "electron_affinity_hse06_eV": 4.32, "gap_at_face_eV": 0.2, "filled_surface_states_above_valence_top_eV": 0.16, "tensile_surface_stress_averaged_over_directions_N_per_m": -2.8, "outer_atoms_move_out_from_slab_middle_A": {"Cu": -1.0}}, "measured": ["Measured on Cu2O (cuprite, Pn-3m): electron affinity 3.1 eV (300 K, approximate).", "Measured on Cu2O (Pn-3m): electron affinity 3.1 eV (approximate value).", "Measured on Cu2O (Pn-3m): ionisation energy 5.15 eV (photoemission threshold).", "Measured on Cu2O (Pn-3m): ionisation energy 5.4 eV."], "ground_state": {"method": "r²SCAN", "program": "dft", "energy_above_hull_meV_per_atom": 126, "magnetic_order": "none"}, "notes_on_the_results": {"notes": ["Relaxing forms new Cu–O bonds of 1.82 Å in place of severed ones.", "It moves Cu atoms by up to 1.3 Å, so the values are of a face that has rearranged, and may no longer end as it was cut.", "The cut breaks 10.0 Cu–O (1.87 Å) bonds per nm², besides 35.0 Cu–Cu (2.68 to 2.69 Å) contacts, for the two new faces together.", "The remaining notes are on the crystal's structure and ground state.", "The crystal's relaxation began in space group P4_32_12 with 12 atoms in the primitive cell, and ended within 0.03 Å of the higher symmetry of space group I4_1/amd.", "Another structure of this formula, a measured one (COD 9007497) in space group Pn-3m, lies 100 meV per atom below the crystal."]}, "run_times": {"this_property": ["The learned potential PET-OMat, first guess at the structure, which DFT may not use (6 atoms): 10 s on 4 vCPUs (AMD EPYC).", "The learned potential PET-OMat, screening and relaxations of candidate slabs, 3 runs (at most 128 atoms): from 87 s (1 face) to 6.6 min (12 faces) on 16 vCPUs (AMD EPYC), summing to 11 min.", "r²SCAN relaxation in a fixed cell, 6 runs (cell with vacuum): from 9 s (18 atoms, 36 k-points, 5 steps) to 37 s (48 atoms, 20 k-points, 6 steps) on 16 vCPUs (AMD EPYC), summing to 2.2 min.", "r²SCAN single point, 8 runs: from 8 s (6 atoms, 448 k-points) to 65 s (24 atoms, 64 k-points, cell with vacuum) on 4 vCPUs, summing to 3.9 min.", "r²SCAN single point, 4 runs (cell with vacuum): from 21 s (30 atoms, 30 k-points) to 58 s (48 atoms, 30 k-points) on 16 vCPUs, summing to 2.2 min.", "r²SCAN single point with band energies, 3 runs (cell with vacuum): from 14 s (24 atoms, 64 k-points, bands at 39 k-points) to 64 s (42 atoms, 64 k-points, bands at 43 k-points) on 16 vCPUs, summing to 2.2 min.", "r²SCAN single point with band energies (6 atoms, 243 k-points, bands at 1 k-point): 5 s on 4 vCPUs (AMD EPYC).", "HSE06 single point with band energies (6 atoms, 243 k-points, bands at 4 k-points): 21 s on 16 vCPUs (AMD EPYC).", "HSE06 single point, 3 runs (cell with vacuum): from 23 s (18 atoms, 25 k-points) to 2.4 min (30 atoms, 12 k-points) on 16 vCPUs, summing to 3.6 min.", "Together these used 5.9 vCPU-hours.", "These runs were for 3 cuts of its faces together."]}}